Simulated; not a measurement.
{"formula": "Ag2O3", "space_group": "Fdd2", "property": "lattice thermal conductivity", "of": {"temperature_K": 300}, "method": {"name": "the phonons' Boltzmann equation with three-phonon, four-phonon and isotope scattering, and wave-like tunnelling between branches, on forces from r²SCAN", "program": "The DFT code, phono3py 4.13 and FourPhonon 1.3, with our own scripts for the force constants", "known_error": "In our test of r²SCAN near 300 K on 44 crystals that are bonded in three dimensions, it lay typically 13% above single crystals' measured values and 50% above polycrystals', and one in ten was off by a factor of 2."}, "notes": ["The conductivity is a mean over directions, for the perfect lattice as it is at 0 K, whether or not that survives to this temperature.", "The force constants were fitted to the forces in 142 randomly displaced supercells, with Born charges found by perturbation theory with r²SCAN.", "The strongest bonds set the cubic forces' share, which says little of a loosely held atom.", "The carriers' medians are weighted by the heat that each mode carries, and that of the free path needn't be the product of the other two. These medians follow whichever modes still carry the heat, so more scattering can raise them.", "The carriers' speed along a direction is only its part that way, and the figures that name no direction are of the mean.", "Branches are counted from the lowest at each wavevector.", "The phonons' mesh has 780 wavevectors, and a listed mode's share of the heat is that of all its equivalent wavevectors together. The modes nearest Γ also stand for the longer waves that the mesh misses, so their shares, and those of the lowest frequencies, depend on the mesh.", "Tunnelling between branches is in the conductivity, and is left out of the shares of the heat and of the medians. Tunnelling isn't calculated again for any figure in grains, with one isotope or without four-phonon scattering.", "The grains' walls are taken to scatter every phonon.", "Wavevectors q are in the reciprocal axes of the conventional cell.", "The remaining notes are on the crystal's structure and ground state.", "In our tests on oxides and fluorides of Cu or Ag that is beyond divalent, the gap in r²SCAN was typically 45 to 65% narrower than HSE06's, which may itself be too wide."], "values": {"conductivity_W_per_m_K": 24, "conductivity_by_axis_W_per_m_K": {"a": 34, "b": 24, "c": 13}, "isotopically_pure_conductivity_W_per_m_K": 24, "conductivity_in_100_nm_grains_W_per_m_K": 12, "lattice_thermal_diffusivity_mm2_per_s": 9.1, "isochoric_heat_capacity_MJ_per_m3_K": 2.59, "heat_carriers": {"median_free_path_nm": 84, "median_speed_km_per_s": 2.5, "median_lifetime_ps": 33, "percent_of_heat_capacity_that_carries_half_the_heat": 2.1}, "heat_carriers_along_the_best_direction": {"median_speed_km_per_s": 2.0, "median_lifetime_ps": 28, "percent_of_heat_capacity_that_carries_half_the_heat": 1.9}, "heat_carriers_along_the_worst_direction": {"median_speed_km_per_s": 1.5, "median_lifetime_ps": 33, "percent_of_heat_capacity_that_carries_half_the_heat": 1.2}, "frequency_below_which_heat_is_carried_cm-1": {"50%": 68, "90%": 136}, "percent_of_heat_by_frequency_cm-1": {"0 to 40": 19, "40 to 60": 22, "60 to 80": 18, "80 to 100": 15, "100 to 120": 11, "120 to 140": 5, "140 to 160": 3, "160 to 180": 2, "over 180": 4}, "percent_of_heat_by_branch": {"1": 22, "2": 26, "3": 27, "4": 10, "5": 4, "6": 1, "7 to 30": 10}, "modes_that_carry_the_most_heat": [{"branch": 3, "at": "q = (0, 1/3, 0)", "equivalent_wavevectors": 2, "frequency_cm-1": 46, "speed_km_per_s": 5.2, "lifetime_ps": 120, "percent_of_heat": 2.6}, {"branch": 3, "at": "q = (1/5, 1/3, 1/13)", "equivalent_wavevectors": 8, "frequency_cm-1": 62, "speed_km_per_s": 4.7, "lifetime_ps": 44, "percent_of_heat": 2.0}, {"branch": 3, "at": "q = (1/5, 1/3, 0)", "equivalent_wavevectors": 4, "frequency_cm-1": 56, "speed_km_per_s": 5.1, "lifetime_ps": 61, "percent_of_heat": 1.9}, {"branch": 3, "at": "q = (1/5, 0, 0)", "equivalent_wavevectors": 2, "frequency_cm-1": 33, "speed_km_per_s": 5.2, "lifetime_ps": 130, "percent_of_heat": 1.9}, {"branch": 3, "at": "q = (0, 1/3, 1/13)", "equivalent_wavevectors": 4, "frequency_cm-1": 55, "speed_km_per_s": 4.8, "lifetime_ps": 64, "percent_of_heat": 1.7}, {"branch": 2, "at": "q = (1/5, 1/3, 1/13)", "equivalent_wavevectors": 8, "frequency_cm-1": 36, "speed_km_per_s": 2.9, "lifetime_ps": 99, "percent_of_heat": 1.7}, {"branch": 2, "at": "q = (1/5, 1/3, 0)", "equivalent_wavevectors": 4, "frequency_cm-1": 32, "speed_km_per_s": 3.0, "lifetime_ps": 140, "percent_of_heat": 1.5}, {"branch": 3, "at": "q = (1/5, 0, 1/13)", "equivalent_wavevectors": 4, "frequency_cm-1": 41, "speed_km_per_s": 4.6, "lifetime_ps": 64, "percent_of_heat": 1.4}], "heat_capacity_weighted_anharmonic_linewidth_percent_of_frequency": 0.54, "cubic_forces_at_classical_thermal_displacements_percent_of_harmonic": 15, "four_phonon_percent_of_heat_carrying_phonons_scattering": 6, "tunnelling_percent_of_conductivity": 2}, "structure": {"cell": {"a": 10.495, "b": 12.902, "c": 3.695}, "sites": [["Ag", "16b", 0.1175, 0.2035, 0], ["O", "8a", 0, 0, 0.0864], ["O", "16b", 0.0173, 0.3323, 0.1199]], "relaxed_in": "r²SCAN", "starting_structure": "a measured one from the Crystallography Open Database"}, "ground_state": {"method": "r²SCAN", "program": "dft", "energy_above_hull_meV_per_atom": 86, "magnetic_order": "none"}, "notes_on_the_results": {"notes": ["The conductivity would be 6% higher without four-phonon scattering, and 4% higher in the relaxation-time approximation.", "Our own correction for the longest sound waves, which phono3py's mesh samples poorly, gives 10% of the conductivity.", "A separate calculation of its harmonic spectrum, by frozen waves, found no imaginary mode at its own wavevectors."]}, "run_times": {"this_property": ["Drawing of randomly displaced supercells: 2 s on 4 vCPUs (AMD EPYC).", "r²SCAN single point, 90 runs: from 7 s (50 atoms, 9 k-points) to 26 s (50 atoms, 3×3×3 k-mesh) on 16 vCPUs (AMD EPYC), summing to 17 min.", "r²SCAN single point, 56 runs: from 9 s (30 atoms, 12 k-points) to 56 s (50 atoms, 2×2×2 k-mesh) on 4 vCPUs (AMD EPYC), summing to 20 min.", "r²SCAN DFPT permittivity and Born charges with their ground state (10 atoms, 192 k-points, 192-point k-mesh for the density and further k-points of its own for the field's response): 16 s on 16 vCPUs (AMD EPYC).", "phono3py and FourPhonon, phonon Boltzmann transport with three-phonon scattering and randomly sampled four-phonon processes, after a fit of force constants to given forces (10 atoms, 780 three-phonon q-points): 3.0 min on 16 vCPUs (AMD EPYC).", "Together these used 6.8 vCPU-hours."]}}